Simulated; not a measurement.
{"formula": "BaV2O5(SeO3)", "space_group": "Pnma", "property": "relaxed structure and ground state", "method": {"name": "vdW-DF-cx", "program": "VASP 6.6.1", "in_general": "The crystal is relaxed with density functional theory in VASP, a plane-wave PAW code, using vdW-DF-cx, a nonlocal van der Waals functional, with spin. DFT starts from a learned potential's guess (PET-MAD or PET-OMat) where that lies near the starting structure, and from the starting structure too where the guess goes far. A few collinear magnetic orders are tried wherever a moment survives, and the relaxation keeps the starting symmetry unless such an order lowers it. All this is at 0 K, for perfectly ordered crystals, without zero-point energy, spin–orbit coupling or a Hubbard U. VASP gives the energies, forces and stresses, and our own optimiser moves the atoms and the cell, with the stress corrected for the finite cutoff."}, "structure": {"cell": {"a": 13.863, "b": 5.378, "c": 8.946}, "sites": [["Ba", "4c", 0.0783, 0.25, 0.1926], ["V", "4c", 0.2856, 0.25, 0.4374], ["V", "4c", 0.3422, 0.25, 0.0271], ["Se", "4c", 0.1015, 0.25, 0.7746], ["O", "4c", 0.2763, 0.25, 0.1847], ["O", "4c", 0.3015, 0.25, 0.6144], ["O", "4c", 0.4557, 0.25, 0.0785], ["O", "4c", 0.4815, 0.25, 0.74], ["O", "8d", 0.1113, 0.0024, 0.9052], ["O", "8d", 0.1904, 0.0137, 0.4179]], "relaxed_in": "vdW-DF-cx", "starting_structure": "a measured one from the Crystallography Open Database", "before_relaxation": {"space_group": "Pnma", "cell": {"a": 13.929, "b": 5.379, "c": 8.985}, "sites": [["Ba", "4c", 0.0768, 0.25, 0.1924], ["V", "4c", 0.2851, 0.25, 0.4332], ["V", "4c", 0.3419, 0.25, 0.0232], ["Se", "4c", 0.1009, 0.25, 0.779], ["O", "4c", 0.2772, 0.25, 0.18], ["O", "4c", 0.3011, 0.25, 0.6082], ["O", "4c", 0.4542, 0.25, 0.073], ["O", "4c", 0.4826, 0.25, 0.74], ["O", "8d", 0.1099, 0.0047, 0.9034], ["O", "8d", 0.1913, 0.0127, 0.4135]]}}, "values": {"volume_Å3_per_atom": 13.9, "density_g_per_cm3": 4.44, "formation_energy_eV_per_atom": -2.235, "band_gap_eV": 1.85, "least_direct_gap_eV": 1.92, "magnetic_order": "none"}, "measured": ["Measured at an unlisted temperature: a = 13.929 Å, b = 5.379 Å and c = 8.985 Å (Yeon et al., Inorganic Chemistry, 2011; COD 4327889). The relaxed volume is 0.9% smaller. In the measured cell, the relaxed fractional coordinates put every atom within 0.06 Å of its measured place."], "notes_on_the_results": {"notes": ["Relaxed BaV₂O₅(SeO₃): space group Pnma, 48 atoms in the primitive cell, 13.90 Å³ per atom, 4.44 g/cm³", "Neighbours: Ba has 10 O at 2.66 to 3.08 Å [2 more O at 3.24 Å]. V1 has 6 O (1 at 1.60, 4 at 1.84 to 1.99 and 1 at 2.26 Å) [VO₆ octahedron, uneven bonds, angles 82 to 101°]. V2 has 4 O (1 at 1.64, 1 at 1.68 and 2 at 1.78 Å) [VO₄ tetrahedron, angles 106 to 113°]. Se has 3 O (1 at 1.67 and 2 at 1.78 Å) [SeO₃ trigonal pyramid]. O1 has 2 V at 1.68 and 2.26 Å (144° apart) and 1 Ba at 2.75 Å. O2 has 1 V at 1.60 Å. O3 has 1 V at 1.64 Å and 1 Ba at 2.66 Å. O4 has 1 Se at 1.67 Å and 2 Ba at 2.85 Å. O5 has 1 Se at 1.78 Å, 1 V at 1.99 Å (Se–O–V 131°) and 2 Ba at 2.93 and 3.08 Å. O6 has 2 V at 1.78 and 1.84 Å (133° apart) and 1 Ba at 2.84 Å. The shortest V–V distance is 3.32 Å and Ba–V 3.61 Å.", "DFT ends in this structure both from the starting structure and from a learned potential's guess.", "Formation energy: −2.235 eV per atom, from bcc Ba (space group Im-3m), bcc V (space group Im-3m), trigonal Se (space group P3_121) and O₂ molecules.", "Magnetism: no moments survive from a start with parallel spins.", "Band gap (vdW-DF-cx): 1.85 eV, indirect, from the zone-boundary point k = (0, 0.5, 0.5) to Γ. The least direct gap is 1.92 eV, at Γ. Here k is in the reciprocal axes of the conventional cell."]}, "run_times": {"this_calculation": ["The learned potential PET-OMat, first guess at the structure, which DFT may not use (48 atoms): 17 s on 4 vCPUs (AMD EPYC).", "VASP, vdW-DF-cx single point, 3 runs (48 atoms): from 6.7 min (8 k-points, spin-polarised, light settings) to 10 min (36 k-points) on 32 vCPUs, summing to 25 min.", "The learned potential PET-OMat, finite-difference Hessian to precondition DFT's relaxation, 2 runs (48 atoms): 12 s each on 4 vCPUs (Intel Xeon).", "VASP, vdW-DF-cx relaxation, 2 runs (48 atoms): 15 min (6 k-points, 6 steps) and 36 min (8 k-points, 8 steps) on 32 vCPUs.", "VASP, vdW-DF-cx single point with band energies (48 atoms, 16 k-points, bands at 57 k-points): 29 min on 32 vCPUs (Intel Xeon).", "Together these used 56 vCPU-hours."]}}